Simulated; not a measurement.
{"formula": "CaMnO3", "space_group": "R-3", "property": "band gap", "method": {"name": "HSE06, without phonons or spin–orbit coupling", "program": "dft", "known_error": "In our tests on 44 magnetic insulators of 3d metals, HSE06 missed the measured gap, mostly an edge of absorption, by 0.7 eV on average, and was usually too wide."}, "notes": ["HSE06's band edges were sought on its k-mesh, at points where the ground state's bands lie at or near their edges, and where its own levels pointed to a narrower gap. So a place that symmetry doesn't fix is usually taken from those bands, and is only rough.", "Excitations within a partly filled d shell can absorb light far below this gap.", "Coordinates of k are in the reciprocal axes of the conventional cell.", "The remaining notes are on the crystal's structure and ground state.", "r²SCAN+U can choose the wrong magnetic order, or give one to a crystal that really has none."], "caution": "The crystal's structure or ground state is in some doubt; see the notes after the results.", "values": {"band_gap_eV": 3.88, "gap_type": "indirect", "valence_top_at": "zone-boundary point k = (0.5, 0, 0.5)", "conduction_bottom_at": "near k = (0.64, −0.35, 0.53)", "least_direct_gap_eV": 3.97, "least_direct_gap_at": "near k = (0.64, −0.31, 0.48)", "sizes_of_the_largest_moments_within_atomic_spheres_μB": {"Mn": 2.66}}, "measured": ["Measured on CaMnO3 (Pnma): band gap 1.55 eV (onset of optical conductivity).", "Measured on CaMnO3 (Pnma): optical gap 1.55 eV (at room temperature, from the onset of optical conductivity).", "Measured on CaMnO3 (perovskite, Pnma): ordered moment 2.7 μB (for Mn, 97% of Mn as Mn4+)."], "structure": {"cell": {"a": 5.159, "c": 15.006}, "sites": [["Ca", "6c", 0, 0, 0.1341], ["Mn", "6c", 0, 0, 0.3381], ["O", "18f", 0.0115, 0.3972, 0.9286]], "relaxed_in": "r²SCAN+U (U = 1.7 eV on Mn)", "starting_structure": "a calculated one from the Open Quantum Materials Database"}, "ground_state": {"method": "r²SCAN+U", "program": "dft", "energy_above_hull_meV_per_atom": 52, "band_gap_eV": 2.72, "magnetic_order": "antiferromagnetic"}, "notes_on_the_results": {"notes": ["The remaining notes are on the crystal's structure and ground state.", "Another structure of this formula, one from the Materials Project in space group Pnma, lies 40 meV per atom below the crystal."]}, "run_times": {"this_property": ["HSE06 single point with band energies (10 atoms, 4×4×4 k-mesh, bands at 2 k-points, spin-polarised): 42 s on 16 vCPUs (Intel Xeon)."]}}